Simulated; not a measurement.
{"formula": "FeCr2O4", "space_group": "Cmcm", "property": "infrared spectrum", "method": {"name": "r²SCAN+U (U = 2.5 eV on Fe and 1 eV on Cr), from the harmonic vibrations at Γ and the Born charges, with those charges from Berry phases, and with the electronic permittivity in HSE06", "program": "dft", "known_error": "In our tests of r²SCAN on 200 measured infrared and Raman lines of 41 crystals, half of the frequencies were within 1.6% and nine in ten within 7%, soft ones worst, but no intensity was compared with a measurement; none of those tests was on a magnet."}, "notes": ["In our tests HSE06's electronic permittivity was 5% below the measured one in MnO, and 7 to 25% below PBEsol+U's in four oxides.", "By symmetry, the optical modes are 6Ag + 4B1g + 2B2g + 6B3g, seen in Raman spectra alone; 7B1u + 7B2u + 4B3u, seen in infrared spectra alone; and 3Au, seen in neither.", "Only a few kinds of bond are examined in naming a mode's motion, so it may also stretch others.", "The lines are at their harmonic, transverse frequencies, and a negative one is imaginary. Stability away from Γ wasn't calculated. Intensities are areas, averaged over directions and for a mole of the formula as it's written. A relative one has the largest as 100, and is null where symmetry forbids the line. Brackets give the direction of the field that is absorbed. Only the main shares of the kinetic energy are given.", "The remaining notes are on the crystal's structure and ground state.", "A real form can lie above another if it is made at high pressure or temperature. DFT can also misrank two forms, as r²SCAN puts rutile above anatase, and hcp Co above bcc.", "In our tests on oxides, the gap in r²SCAN with a U missed measured ones by 0.5 eV on average, and was about as often too wide as too narrow.", "r²SCAN+U can choose the wrong magnetic order, or give one to a crystal that really has none."], "caution": "Some of these results are doubtful; see the notes after them.", "structure": {"cell": {"a": 2.906, "b": 9.5, "c": 9.72}, "sites": [["Fe", "4c", 0, 0.1163, 0.25], ["Cr", "8f", 0, 0.3684, 0.0714], ["O", "4a", 0, 0, 0], ["O", "4c", 0, 0.4619, 0.25], ["O", "8f", 0, 0.2682, 0.6113]], "relaxed_in": "r²SCAN+U (U = 2.5 eV on Fe and 1 eV on Cr)", "starting_structure": "a calculated one from the Materials Project"}, "values": {"infrared_active_lines": 18, "strongest_line_cm-1": null, "as_calculated_for_the_unstable_structure": {"strongest_line_cm-1": 460, "its_intensity_km_per_mol": 1951, "total_intensity_km_per_mol": 5960, "highest_polar_longitudinal_frequency_cm-1": 712, "lines": [{"frequency_cm-1": -39, "symmetry": "B1u (∥ c)", "relative_intensity": 6, "raman_active": false, "kinetic_energy": "O 39%, Cr 32%, Fe 28%"}, {"frequency_cm-1": 78, "symmetry": "Au", "relative_intensity": null, "raman_active": false, "kinetic_energy": "Cr 66%, O 34%"}, {"frequency_cm-1": 115, "symmetry": "B1g", "relative_intensity": null, "raman_active": true, "kinetic_energy": "Fe 82%, O 16%"}, {"frequency_cm-1": 146, "symmetry": "B3u (∥ a)", "relative_intensity": 2, "raman_active": false, "kinetic_energy": "Fe 61%, Cr 21%, O 18%"}, {"frequency_cm-1": 162, "symmetry": "Ag", "relative_intensity": null, "raman_active": true, "kinetic_energy": "Fe 78%"}, {"frequency_cm-1": 167, "symmetry": "B3g", "relative_intensity": null, "raman_active": true, "kinetic_energy": "Fe 95%"}, {"frequency_cm-1": 171, "symmetry": "B1u (∥ c)", "relative_intensity": 8, "raman_active": false, "kinetic_energy": "Cr 39%, Fe 38%, O 23%"}, {"frequency_cm-1": 205, "symmetry": "B2u (∥ b)", "relative_intensity": 4, "raman_active": false, "kinetic_energy": "O 54%, Fe 32%"}, {"frequency_cm-1": 228, "symmetry": "B2u (∥ b)", "relative_intensity": 2, "raman_active": false, "kinetic_energy": "Cr 56%, O 25%, Fe 19%"}, {"frequency_cm-1": 248, "symmetry": "B1g", "relative_intensity": null, "raman_active": true, "kinetic_energy": "Cr 88%"}, {"frequency_cm-1": 252, "symmetry": "B2g", "relative_intensity": null, "raman_active": true, "kinetic_energy": "Cr 91%"}, {"frequency_cm-1": 265, "symmetry": "B3g", "relative_intensity": null, "raman_active": true, "kinetic_energy": "Cr 81%, O 16%"}, {"frequency_cm-1": 308, "symmetry": "B1u (∥ c)", "relative_intensity": 0, "raman_active": false, "kinetic_energy": "O 76%, Cr 17%"}, {"frequency_cm-1": 326, "symmetry": "Ag", "relative_intensity": null, "raman_active": true, "kinetic_energy": "Cr 89%"}, {"frequency_cm-1": 330, "symmetry": "B2u (∥ b)", "relative_intensity": 0, "raman_active": false, "kinetic_energy": "O 58%, Fe 22%, Cr 21%"}, {"frequency_cm-1": 358, "symmetry": "B3g", "relative_intensity": null, "raman_active": true, "kinetic_energy": "Cr 84%, O 16%"}, {"frequency_cm-1": 389, "symmetry": "Ag", "relative_intensity": null, "raman_active": true, "kinetic_energy": "Cr 50%, O 31%, Fe 19%", "motion": "stretches Fe–O"}, {"frequency_cm-1": 405, "symmetry": "B3u (∥ a)", "relative_intensity": 2, "raman_active": false, "kinetic_energy": "O 85%", "motion": "stretches Fe–O"}, {"frequency_cm-1": 423, "symmetry": "B1g", "relative_intensity": null, "raman_active": true, "kinetic_energy": "O 87%", "motion": "stretches Fe–O"}, {"frequency_cm-1": 444, "symmetry": "Au", "relative_intensity": null, "raman_active": false, "kinetic_energy": "O 68%, Cr 32%", "motion": "stretches Cr–O"}, {"frequency_cm-1": 451, "symmetry": "B1u (∥ c)", "relative_intensity": 30, "raman_active": false, "kinetic_energy": "O 74%, Cr 25%", "motion": "stretches Cr–O"}, {"frequency_cm-1": 460, "symmetry": "B3u (∥ a)", "relative_intensity": 100, "raman_active": false, "kinetic_energy": "O 70%, Cr 27%", "motion": "stretches Cr–O"}, {"frequency_cm-1": 465, "symmetry": "B1u (∥ c)", "relative_intensity": 28, "raman_active": false, "kinetic_energy": "O 66%, Cr 33%", "motion": "stretches Cr–O"}, {"frequency_cm-1": 467, "symmetry": "B2u (∥ b)", "relative_intensity": 92, "raman_active": false, "kinetic_energy": "O 66%, Cr 33%", "motion": "stretches Cr–O"}, {"frequency_cm-1": 468, "symmetry": "B3g", "relative_intensity": null, "raman_active": true, "kinetic_energy": "O 89%", "motion": "stretches Cr–O"}, {"frequency_cm-1": 469, "symmetry": "B2g", "relative_intensity": null, "raman_active": true, "kinetic_energy": "O 91%", "motion": "stretches Cr–O"}, {"frequency_cm-1": 477, "symmetry": "B1g", "relative_intensity": null, "raman_active": true, "kinetic_energy": "O 91%", "motion": "stretches Cr–O and Fe–O"}, {"frequency_cm-1": 488, "symmetry": "Ag", "relative_intensity": null, "raman_active": true, "kinetic_energy": "O 67%, Cr 33%", "motion": "stretches Cr–O"}, {"frequency_cm-1": 497, "symmetry": "Au", "relative_intensity": null, "raman_active": false, "kinetic_energy": "O 98%", "motion": "stretches Cr–O"}, {"frequency_cm-1": 500, "symmetry": "B3u (∥ a)", "relative_intensity": 5, "raman_active": false, "kinetic_energy": "O 99%", "motion": "stretches Cr–O"}, {"frequency_cm-1": 507, "symmetry": "B2u (∥ b)", "relative_intensity": 2, "raman_active": false, "kinetic_energy": "O 98%", "motion": "stretches Fe–O and Cr–O"}, {"frequency_cm-1": 520, "symmetry": "Ag", "relative_intensity": null, "raman_active": true, "kinetic_energy": "O 87%", "motion": "stretches Cr–O and Fe–O"}, {"frequency_cm-1": 522, "symmetry": "B3g", "relative_intensity": null, "raman_active": true, "kinetic_energy": "O 92%", "motion": "stretches Cr–O and Fe–O"}, {"frequency_cm-1": 546, "symmetry": "B1u (∥ c)", "relative_intensity": 21, "raman_active": false, "kinetic_energy": "O 93%", "motion": "stretches Cr–O"}, {"frequency_cm-1": 595, "symmetry": "Ag", "relative_intensity": null, "raman_active": true, "kinetic_energy": "O 97%", "motion": "stretches Fe–O and Cr–O"}, {"frequency_cm-1": 596, "symmetry": "B2u (∥ b)", "relative_intensity": 0, "raman_active": false, "kinetic_energy": "O 91%", "motion": "stretches Cr–O and Fe–O"}, {"frequency_cm-1": 620, "symmetry": "B1u (∥ c)", "relative_intensity": 2, "raman_active": false, "kinetic_energy": "O 100%", "motion": "stretches Cr–O"}, {"frequency_cm-1": 639, "symmetry": "B2u (∥ b)", "relative_intensity": 0, "raman_active": false, "kinetic_energy": "O 79%, Cr 21%", "motion": "stretches Cr–O"}, {"frequency_cm-1": 660, "symmetry": "B3g", "relative_intensity": null, "raman_active": true, "kinetic_energy": "O 87%", "motion": "stretches Cr–O"}]}}, "ground_state": {"method": "r²SCAN+U", "program": "dft", "energy_above_hull_meV_per_atom": 117, "magnetic_order": "antiferromagnetic"}, "notes_on_the_results": {"notes": ["The second strongest line, at 467 cm⁻¹, is 92% as strong as the strongest, so a small error could make them change places. No line or strength counts as a value, since the structure is unstable.", "The Born charges, as means over directions and each element's atoms, are 2.54 for Fe, 3.42 for Cr and −2.35 for O. A line's dipole needn't follow from the mean Born charges, since their principal values run from −3.24 to −1.36 for O.", "An imaginary frequency means that in r²SCAN+U the crystal would distort along that vibration. Moving the atoms along the vibration at 39i cm⁻¹ would lower the space group to Cmc2_1.", "The remaining notes are on the crystal's structure and ground state.", "The crystal lies 117 meV per atom above another structure of this formula, in space group I4_1/amd."]}, "run_times": {"this_property": ["r²SCAN+U finite-difference Γ-point phonons with their ground state (28 atoms, 81 k-points, spin-polarised): 9.6 min on 16 vCPUs (AMD EPYC).", "r²SCAN+U single point with Berry-phase polarisation, 17 runs (28 atoms, 90 k-points, spin-polarised): 14 to 90 s each on 16 vCPUs (AMD EPYC), summing to 15 min.", "HSE06 single point (28 atoms, 20 k-points, spin-polarised): 8.5 min on 16 vCPUs (AMD EPYC).", "HSE06 DFPT permittivity and Born charges with their ground state (28 atoms, 20 k-points, further k-points of its own for the field's response, spin-polarised): 4.3 min on 32 vCPUs (AMD EPYC).", "Together these used 11 vCPU-hours."]}}